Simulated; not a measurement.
{"formula": "SrLaGa3O7", "space_group": "Cmm2", "property": "point defect", "of": {"defect": "La vacancy"}, "method": {"name": "r²SCAN supercell at one k-point, searched from several starting structures in PBEsol, corrected for its size, and set against HSE06's band edges", "program": "VASP 6.6.1, with our DFT code for the band edges and the permittivity, and pydefect 0.10.1 for the correction"}, "notes": ["Charges from +3 to −3 were calculated, in a supercell of 48 atoms whose images lie 9.7 Å apart. There, at one mean-value k-point, away from Γ, VASP relaxed 36 defect structures with PBEsol, and then, with r²SCAN, the best at each charge that the defect held. A relaxation stops, often at its first step in the second functional, once it is predicted to gain under 4 meV more in the first or 8 meV in the second, and that gain is counted. One that runs out of steps may have up to 50 meV left. The size correction (after Kumagai and Oba) uses a static permittivity of 9.1 to 14.4 by axis.", "The remaining notes are on the crystal's structure and ground state.", "The gap in r²SCAN is typically 20 to 30% too narrow, by our tests."], "caution": "Some of these results are doubtful; see the notes after them.", "values": {"stable_charges": null, "transition_levels": null, "formation_energy_with_fermi_level_at_valence_band_top_eV": null, "formation_energy_with_fermi_level_in_mid_gap_eV": null}, "structure": {"cell": {"a": 11.395, "b": 11.372, "c": 5.336}, "sites": [["Sr", "4e", 0, 0.1616, 0], ["La", "4d", 0.3364, 0, 0.0173], ["Ga", "4c", 0.25, 0.25, 0.51], ["Ga", "4d", 0.144, 0, 0.4751], ["Ga", "4e", 0, 0.3565, 0.5426], ["O", "2a", 0, 0, 0.3273], ["O", "2b", 0, 0.5, 0.7067], ["O", "4d", 0.1485, 0, 0.8119], ["O", "4e", 0, 0.3683, 0.205], ["O", "8f", 0.1264, 0.2918, 0.7114], ["O", "8f", 0.2158, 0.1241, 0.305]], "relaxed_in": "r²SCAN", "starting_structure": "a calculated one from the Alexandria database"}, "ground_state": {"method": "r²SCAN", "program": "our DFT code", "energy_above_hull_meV_per_atom": 0, "magnetic_order": "none"}, "notes_on_the_results": {"notes": ["The band edges are HSE06's, by our DFT code, 5.0 eV apart. Aligned by the mean electrostatic potential, HSE06's valence-band top lies 0.75 eV below r²SCAN's, and its conduction-band bottom 0.33 eV above r²SCAN's, whose gap is 3.97 eV with the supercell's settings. Unless it is said below, a deep level stays put while those edges move, so its depth changes by that edge's shift.", "The defect's levels aren't settled, since at a charge of +3, +1, 0 and −1 the whole cell rearranged. Started from the same rearrangement, the perfect supercell gains nothing that matters in PBEsol, so the rearrangement is the defect's own, and reaches too far for this cell.", "The study goes on without counting those runs of the defect, so none of the numbers below is settled. That leaves no calculated state at a charge of +3, +1 and 0, though one there may be stable. It may lie far lower, so any formation energy below may be far too high, and any charge beyond those that were calculated is a guess. As the Fermi level rises through the gap, the defect's charge goes from 0 to −1, then −2, then −3. (0/−1) isn't settled: at a charge of 0, a state that holds its hole may be missing. (−1/−2) isn't settled: at a charge of −1, a state that holds its hole may be missing. (−2/−3) lies 2.63 eV above the valence-band top and 2.41 eV below the conduction-band bottom: its hole traps itself on a single O (one with 1 Ga and 2 Sr neighbours). That comes from the closed shell's own orbital, counted from the band edge, which avoids the self-interaction that spreads such a carrier. This level moves with that edge, so HSE06's shift is no part of its depth. It isn't known whether the defect can turn positive.", "At a charge of −3, its 8 nearest O (at first 2.41 to 2.91 Å away) move by up to 0.6 Å outwards and 0.2 Å inwards. At a charge of −2 the defect has the trapped hole. 68% of its orbital is on one O, with 23% on another O nearby. The first O's bond to Ga, of 1.76 Å, lengthens by 0.07 Å, and its 2 bonds to Sr, of 2.44 Å, lengthen by 0.12 Å. Farther out, one O at 3.02 Å moves most, by 0.45 Å inwards.", "Formation energy, not settled: 3.19 eV with the Fermi level in mid-gap (7.87 eV or less at the valence-band top and −4.26 eV at the conduction-band bottom), under the conditions of growth that favour the defect most, with a chemical potential, counted from the element at 0 K, of −8.11 eV for La, in equilibrium with O₂ gas at 1000 K and 1 bar, solid SrGa₂O₄ from the Materials Project and solid SrGa₁₂O₁₉ from the Materials Project. Under the conditions that favour it least, it costs 4.45 eV more. Where the energy is below zero, the defect would form until it had moved the Fermi level.", "At a charge of −2 the defect can capture an electron from the conduction-band bottom, which frees 2.41 eV. Its luminescence isn't settled, since its levels aren't, so these numbers are only for information. The atoms then move, by 3.5 amu^½ Å in mass-weighted distance, and give 1.30 eV to phonons, so the emission peaks at 1.11 eV. Of that relaxation, 0.41 eV is the correction for the cell's size, mostly for the ions' polarisation beyond it. The motion and its forces are only those within the cell. By the forces that set off that motion, the phonons' mean energy is 45 meV, and so the Huang–Rhys factor is 29. That makes the band 0.57 eV wide at half its height in the cold, and 0.68 eV at 300 K. The two states' parabolas cross 0.24 eV up, which is the classical barrier to capture without light. Any error in HSE06's gap passes into these energies.", "At a charge of +3, +1, 0 and −1 at least one starting structure didn't settle, or rearranged the whole cell, and is left out. At a charge of −1 or above, the vacancy's holes can bond the anions around it in many ways. So further starting structures brought those anions together, or moved one towards the empty site. The most promising new structures, if any, were also relaxed in r²SCAN, and count where it finds them clearly lower. A still lower one isn't ruled out.", "These further numbers aren't settled. States at a charge of +3, +1, 0 and −1 aren't counted, since the whole cell rearranged. A state at a charge of +2 isn't counted, since this method can't put a further, loosely held hole on the same footing as the trapped first one. If they are counted, then by r²SCAN's own states, at +3, +2, +1, 0, −1, −2 and −3, without the trapped one, (0/−1) lies 1.13 eV inside the valence band, (+3/+2) lies 0.08 eV above the valence-band top, (+2/−1) lies 0.62 eV above the valence-band top, (−1/−3) lies 2.02 eV above the valence-band top, the metastable (−1/−2) lies 2.07 eV above the valence-band top, the uncounted state at a charge of +1 misses being stable by 0.37 eV and the uncounted state at a charge of 0 misses being stable by 1.76 eV."], "on_the_method": {"known_error": "This sort of defect wasn't checked systematically, but donors' levels deeper than 0.1 eV were 0.4 eV from measured ones on average, and anion vacancies' 0.6 eV; formation energies were 0.5 eV off for Schottky and Frenkel pairs, nearly all in halides, and a like calculation of neutral oxygen vacancies was 0.8 eV off."}}, "run_times": {"this_property": ["Our DFT code, r²SCAN single point (24 atoms, 24 k-points): 16 s on 4 vCPUs (AMD EPYC).", "Our DFT code, HSE06 single point with band energies (24 atoms, 16 k-points, bands at 1 k-point): 93 s on 16 vCPUs (AMD EPYC).", "Our DFT code, r²SCAN single point with band energies (24 atoms, 54 k-points, bands at 4 k-points): 26 s on 4 vCPUs (AMD EPYC).", "Our DFT code, r²SCAN DFPT Γ-point phonons, permittivity and Born charges with their ground state (24 atoms, 24 k-points, further k-points of its own for the field's response): 74 s on 16 vCPUs (AMD EPYC).", "pydefect, finite-size charge corrections, 46 runs: 2 to 3 s each on 4 vCPUs, summing to 1.7 min.", "Its runs, timed or not, include those on the perfect crystal, and any on an element, but not those behind its hull of competing phases."]}}